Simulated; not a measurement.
{"material": "amorphous LaTaO₄ on monolayer MoSe₂", "family": "amorphous insulators on monolayer channels", "design": {"channel": "MoSe2", "host": "La", "guest": "Ta", "share": 0.5, "nitrogen": 0}, "what": "one periodic stack of amorphous LaTaO₄ and monolayer MoSe₂, with two interfaces", "formula": "La19Mo12Ta19H8O80Se24", "method": "A stack is periodic, with one perfect trigonal prismatic sheet of 12 formula units between the two faces of a film of the insulator. The film was melted and quenched alone by the learned potential PET-MAD, with every mass set to 25 u, and four hydrogens on each face, which extra anions balance (two H₂O in an oxide). Restraints kept it within 21 Å, the anions apart, and each hydrogen on an anion near its face. That potential, with D3's dispersion, laid the sheet on the film and set the stack's height. Then r²SCAN+rVV10 relaxed its atoms for up to about eight steps at Γ, and r²SCAN at one other k-point lined up the sheet and the film's middle by the potentials at their atoms. The insulator's edges are medians over 6 cells of the glass alone, which PET-MAD quenched and r²SCAN relaxed. They are from PBE0 with 1/ε∞ of exact exchange, in one snapshot of PET-MAD's zero-point and 300 K vibrations. The sheet is cut from the 2H crystal, as r²SCAN+rVV10 relaxes that. Its edges are the free sheet's in HSE06, each moved as spin–orbit coupling moves r²SCAN's. The code is our DFT code, but for the crystal, the spin–orbit shifts and the glass's ε∞, which are VASP's.", "check_against_measurements": {"summary": "This method failed its check, against 20 barriers for holes by photoemission on MoS₂ and WS₂ of one or more layers. A change of insulator was 1.31 eV off (root mean square), where 0.5 was allowed and predicting no change gives 1.28. The values were 1.0 eV off, and the worst, one each of TiO₂ and ZnO, 2.5 eV. Three changes of channel on silica were 0.95 eV off, against 0.57. Six conduction edges by internal photoemission were from 0.4 eV too low to 1.4 eV too high. These figures are from before hydrogen was tethered to the anions in the melt. The channel's gap, which the barrier for electrons subtracts, is unchecked, as are the density, the permittivity and the bonds.", "properties": {}}, "caveats": ["The barriers rest on the dipoles of the film's faces, which the potential and the assumed amount of hydrogen set, and the standard errors leave that out. The potential feels no long-range field, and nothing keeps a film unpolarised. So a stack's barriers are for the film's middle, between faces whose own can differ by 2 eV. An insulator that is grown on a sheet may meet it quite differently, and its screening of the sheet's gap isn't included.", "A stack has a gap if r²SCAN gives it over 0.3 eV at its one k-point. The others are averaged in, and the mean is unsound if they are the majority.", "By our own rule, a cell is partly crystallised if its cations' strongest Bragg peak is over half a perfect crystal's. Glassy ones have 0.15 to 0.4 of it, and some lie between.", "The hybrid's gaps of these glasses can miss those of real films by about 2 eV either way. Silica's is 9.9 eV against a measured 8.9 (Afanas'ev and Stesmans, 2000).", "The quick quench leaves defects in some films, such as molecules of water, or silicon with under four anions."], "this_stack": {"electron_barrier_ev": 2.087, "hole_barrier_ev": 1.908, "r2scan_gap_at_one_k_point_ev": 1.999}, "mean_of_all_stacks": {"electron_barrier_ev": 2.312, "hole_barrier_ev": 1.686, "percent_with_a_gap": 100.0}, "partly_crystallised": false, "strongest_bragg_peak_of_the_cations": 0.286, "closest_pair_across_without_hydrogen": {"atoms": "Se–O", "angstrom": 3.0}, "hydrogens_on_no_anion": 0, "oxygens_with_two_or_more_hydrogens": 3, "quench_ps": 14.4, "structure_from_learned_potential": {"lattice_angstrom": [[11.46, 0.0, 0.0], [-5.73, 9.924, 0.0], [0.0, 0.0, 25.417]], "sites_fractional": [["Mo", 0.131, 0.6621, 0.0581], ["Se", 0.7982, 0.3286, 0.9936], ["Se", 0.7976, 0.328, 0.1234], ["Mo", 0.2991, 0.9955, 0.0584], ["Se", 0.9649, 0.6628, 0.9933], ["Se", 0.9657, 0.6614, 0.124], ["Mo", 0.1336, 0.1618, 0.0588], ["Se", 0.799, 0.8296, 0.9942], ["Se", 0.7988, 0.8288, 0.125], ["Mo", 0.298, 0.4944, 0.0583], ["Se", 0.9644, 0.1605, 0.9956], ["Se", 0.9674, 0.1635, 0.1238], ["Mo", 0.464, 0.8273, 0.0584], ["Se", 0.1312, 0.4947, 0.9931], ["Se", 0.1317, 0.4967, 0.1227], ["Mo", 0.4666, 0.3293, 0.0578], ["Se", 0.1311, 0.9933, 0.9939], ["Se", 0.1328, 0.9954, 0.124], ["Mo", 0.6332, 0.6632, 0.0592], ["Se", 0.2988, 0.3281, 0.9929], ["Se", 0.3003, 0.3289, 0.1231], ["Mo", 0.7977, 0.9941, 0.0599], ["Se", 0.4656, 0.6614, 0.9936], ["Se", 0.4637, 0.66, 0.1238], ["Mo", 0.6316, 0.1619, 0.0584], ["Se", 0.299, 0.8288, 0.9931], ["Se", 0.2974, 0.8282, 0.1232], ["Mo", 0.7999, 0.4962, 0.0586], ["Se", 0.4659, 0.1617, 0.9931], ["Se", 0.4653, 0.1632, 0.1237], ["Mo", 0.9644, 0.8277, 0.0593], ["Se", 0.6342, 0.4985, 0.9938], ["Se", 0.6332, 0.4955, 0.123], ["Mo", 0.9649, 0.3295, 0.059], ["Se", 0.6326, 0.9945, 0.9939], ["Se", 0.6283, 0.9937, 0.1231], ["O", 0.6477, 0.2054, 0.2568], ["O", 0.6203, 0.7448, 0.802], ["O", 0.264, 0.9388, 0.7844], ["La", 0.3342, 0.4138, 0.6222], ["Ta", 0.4632, 0.2119, 0.8508], ["La", 0.4491, 0.0798, 0.5654], ["Ta", 0.2818, 0.3115, 0.3977], ["O", 0.822, 0.9852, 0.3324], ["O", 0.5831, 0.8652, 0.4925], ["La", 0.7772, 0.8517, 0.5187], ["O", 0.6331, 0.1972, 0.6128], ["O", 0.22, 0.4232, 0.4209], ["O", 0.0035, 0.7124, 0.8414], ["Ta", 0.8924, 0.6541, 0.3358], ["O", 0.1808, 0.3429, 0.713], ["Ta", 0.7243, 0.5481, 0.5716], ["O", 0.387, 0.622, 0.5759], ["O", 0.385, 0.1888, 0.3838], ["O", 0.6035, 0.7625, 0.3049], ["O", 0.0719, 0.1549, 0.3768], ["La", 0.146, 0.5833, 0.3966], ["O", 0.3386, 0.8116, 0.3622], ["Ta", 0.3104, 0.3274, 0.7545], ["Ta", 0.934, 0.167, 0.5756], ["O", 0.8842, 0.0694, 0.7836], ["O", 0.3245, 0.6933, 0.4541], ["O", 0.1696, 0.0208, 0.3065], ["La", 0.4151, 0.5642, 0.4865], ["O", 0.1126, 0.9223, 0.6868], ["O", 0.109, 0.2065, 0.6064], ["La", 0.9557, 0.4223, 0.6647], ["O", 0.9993, 0.0515, 0.5348], ["O", 0.8003, 0.8965, 0.6909], ["La", 0.4019, 0.5605, 0.2759], ["O", 0.7506, 0.2597, 0.7169], ["O", 0.7849, 0.4556, 0.5227], ["Ta", 0.0145, 0.0377, 0.3208], ["O", 0.9147, 0.253, 0.8829], ["O", 0.4659, 0.2903, 0.7848], ["Ta", 0.0338, 0.5971, 0.8009], ["La", 0.6351, 0.5489, 0.8141], ["Ta", 0.7091, 0.7924, 0.3676], ["O", 0.1812, 0.1456, 0.7701], ["O", 0.6129, 0.9816, 0.3836], ["La", 0.8418, 0.1306, 0.4089], ["Ta", 0.482, 0.8583, 0.4351], ["Ta", 0.7621, 0.8928, 0.7631], ["O", 0.6579, 0.6004, 0.5098], ["O", 0.9117, 0.4194, 0.818], ["O", 0.0039, 0.6132, 0.7291], ["O", 0.5609, 0.4523, 0.6054], ["O", 0.7705, 0.0562, 0.2285], ["La", 0.6509, 0.4114, 0.4325], ["O", 0.5625, 0.1254, 0.8449], ["Ta", 0.0663, 0.3493, 0.2693], ["Ta", 0.3399, 0.7064, 0.6295], ["O", 0.9074, 0.2037, 0.5006], ["La", 0.0935, 0.9517, 0.831], ["O", 0.2903, 0.1101, 0.877], ["O", 0.3993, 0.4891, 0.7934], ["O", 0.6586, 0.337, 0.3443], ["O", 0.8143, 0.5082, 0.6331], ["O", 0.8327, 0.531, 0.2806], ["Ta", 0.2421, 0.8963, 0.3358], ["Ta", 0.1972, 0.1605, 0.5383], ["O", 0.2774, 0.3507, 0.5313], ["O", 0.4045, 0.6321, 0.6807], ["O", 0.4528, 0.4282, 0.4259], ["O", 0.0504, 0.1123, 0.8835], ["Ta", 0.2745, 0.936, 0.7129], ["O", 0.2348, 0.0149, 0.515], ["O", 0.0236, 0.1578, 0.2673], ["O", 0.8846, 0.8256, 0.7765], ["La", 0.4432, 0.2355, 0.2934], ["O", 0.9157, 0.8354, 0.3296], ["O", 0.9352, 0.3782, 0.2391], ["O", 0.7228, 0.6292, 0.3694], ["La", 0.0375, 0.1009, 0.6945], ["O", 0.0467, 0.5017, 0.4791], ["O", 0.8843, 0.2786, 0.3329], ["O", 0.8168, 0.7279, 0.5934], ["La", 0.6587, 0.0406, 0.6604], ["La", 0.4083, 0.7066, 0.7673], ["O", 0.3921, 0.0073, 0.2925], ["O", 0.1552, 0.599, 0.6267], ["O", 0.3167, 0.179, 0.5926], ["O", 0.2066, 0.6286, 0.8101], ["O", 0.7695, 0.0084, 0.5805], ["O", 0.4281, 0.0832, 0.6888], ["O", 0.8096, 0.9008, 0.4281], ["O", 0.0865, 0.7342, 0.3163], ["La", 0.7533, 0.1818, 0.7981], ["Ta", 0.8908, 0.3711, 0.5045], ["Ta", 0.7845, 0.34, 0.2942], ["O", 0.5101, 0.4403, 0.2457], ["La", 0.6011, 0.3286, 0.6823], ["La", 0.879, 0.7124, 0.6887], ["O", 0.4059, 0.7606, 0.244], ["O", 0.6212, 0.9463, 0.7497], ["O", 0.3088, 0.7946, 0.7006], ["Ta", 0.3353, 0.0845, 0.4484], ["O", 0.4242, 0.9779, 0.4615], ["O", 0.7001, 0.5401, 0.7343], ["O", 0.1668, 0.4827, 0.3184], ["O", 0.9029, 0.1828, 0.6532], ["O", 0.2062, 0.4151, 0.2239], ["O", 0.4439, 0.8906, 0.6086], ["O", 0.2035, 0.929, 0.4035], ["O", 0.3192, 0.345, 0.3249], ["O", 0.4881, 0.2233, 0.4848], ["O", 0.7809, 0.2939, 0.4446], ["O", 0.5459, 0.7204, 0.4067], ["O", 0.9373, 0.3435, 0.5772], ["O", 0.4005, 0.336, 0.6932], ["O", 0.9174, 0.5706, 0.3921], ["La", 0.5713, 0.9531, 0.2899], ["O", 0.5668, 0.3761, 0.8821], ["O", 0.2233, 0.1766, 0.4572], ["H", 0.343, 0.7624, 0.2193], ["H", 0.8603, 0.0796, 0.2408], ["H", 0.5731, 0.47, 0.2168], ["H", 0.7803, 0.1364, 0.2117], ["H", 0.8855, 0.2578, 0.9183], ["H", 0.1354, 0.1685, 0.9011], ["H", 0.0041, 0.1642, 0.8807], ["H", 0.941, 0.3416, 0.8663]]}, "structure_after_r2scan": {"lattice_angstrom": [[11.46, 0.0, 0.0], [-5.73, 9.924, 0.0], [0.0, 0.0, 25.417]], "sites_fractional": [["Mo", 0.112, 0.6467, 0.058], ["Se", 0.7784, 0.3129, 0.9933], ["Se", 0.7789, 0.3127, 0.1242], ["Mo", 0.2797, 0.9796, 0.0585], ["Se", 0.9449, 0.6468, 0.993], ["Se", 0.9464, 0.6459, 0.1244], ["Mo", 0.1141, 0.1462, 0.0586], ["Se", 0.7789, 0.8135, 0.9941], ["Se", 0.7795, 0.8131, 0.1255], ["Mo", 0.2785, 0.4784, 0.0585], ["Se", 0.9444, 0.1443, 0.9952], ["Se", 0.9485, 0.1481, 0.1242], ["Mo", 0.4443, 0.8116, 0.0587], ["Se", 0.1122, 0.4794, 0.9929], ["Se", 0.1126, 0.4812, 0.1233], ["Mo", 0.4466, 0.3135, 0.0583], ["Se", 0.1121, 0.978, 0.9935], ["Se", 0.1134, 0.9797, 0.1243], ["Mo", 0.6129, 0.647, 0.0597], ["Se", 0.2798, 0.3126, 0.9927], ["Se", 0.2803, 0.3128, 0.124], ["Mo", 0.7781, 0.9789, 0.0601], ["Se", 0.4463, 0.6456, 0.9936], ["Se", 0.4439, 0.6443, 0.1245], ["Mo", 0.6122, 0.146, 0.0588], ["Se", 0.2795, 0.8133, 0.9927], ["Se", 0.2779, 0.8123, 0.1238], ["Mo", 0.78, 0.4802, 0.0588], ["Se", 0.4471, 0.1467, 0.9932], ["Se", 0.4459, 0.1469, 0.1242], ["Mo", 0.9454, 0.8126, 0.0593], ["Se", 0.614, 0.4826, 0.9941], ["Se", 0.6135, 0.4794, 0.1241], ["Mo", 0.9458, 0.3137, 0.0589], ["Se", 0.6126, 0.9788, 0.9937], ["Se", 0.6088, 0.9778, 0.1241], ["O", 0.6523, 0.2103, 0.2565], ["O", 0.6309, 0.7517, 0.8036], ["O", 0.2789, 0.9504, 0.7835], ["La", 0.3391, 0.4166, 0.622], ["Ta", 0.4688, 0.2177, 0.8518], ["La", 0.4527, 0.085, 0.5663], ["Ta", 0.2834, 0.3139, 0.3976], ["O", 0.8251, 0.9893, 0.3322], ["O", 0.5851, 0.8609, 0.4901], ["La", 0.7803, 0.8537, 0.5188], ["O", 0.6409, 0.2013, 0.6119], ["O", 0.2222, 0.4267, 0.4196], ["O", 0.0126, 0.7185, 0.8406], ["Ta", 0.8947, 0.658, 0.3353], ["O", 0.1881, 0.3489, 0.7108], ["Ta", 0.7303, 0.5519, 0.5713], ["O", 0.4103, 0.6301, 0.5769], ["O", 0.3853, 0.1884, 0.3834], ["O", 0.6113, 0.7684, 0.3015], ["O", 0.0739, 0.1567, 0.3763], ["La", 0.1486, 0.5911, 0.3961], ["O", 0.3469, 0.8203, 0.362], ["Ta", 0.3163, 0.3343, 0.7539], ["Ta", 0.9371, 0.1692, 0.5752], ["O", 0.8922, 0.0782, 0.7805], ["O", 0.3273, 0.6973, 0.4535], ["O", 0.1703, 0.0216, 0.3075], ["La", 0.4193, 0.5698, 0.4855], ["O", 0.1194, 0.9257, 0.6868], ["O", 0.1132, 0.2092, 0.6057], ["La", 0.9638, 0.4251, 0.6641], ["O", 0.0028, 0.0548, 0.5341], ["O", 0.8026, 0.8983, 0.6905], ["La", 0.4056, 0.5664, 0.2788], ["O", 0.7558, 0.2614, 0.717], ["O", 0.7932, 0.4613, 0.5225], ["Ta", 0.0158, 0.0421, 0.3196], ["O", 0.9276, 0.2581, 0.8816], ["O", 0.4702, 0.2963, 0.786], ["Ta", 0.0387, 0.5998, 0.8004], ["La", 0.6361, 0.5503, 0.8137], ["Ta", 0.7123, 0.7952, 0.3659], ["O", 0.187, 0.1522, 0.7697], ["O", 0.6179, 0.9894, 0.3831], ["La", 0.845, 0.1342, 0.4086], ["Ta", 0.4842, 0.862, 0.4334], ["Ta", 0.7691, 0.8991, 0.7627], ["O", 0.664, 0.6031, 0.5084], ["O", 0.9155, 0.4232, 0.8184], ["O", 0.0104, 0.6162, 0.7285], ["O", 0.5674, 0.4549, 0.6051], ["O", 0.7682, 0.0575, 0.2272], ["La", 0.658, 0.4185, 0.4338], ["O", 0.5701, 0.1334, 0.8468], ["Ta", 0.0713, 0.3557, 0.2689], ["Ta", 0.3573, 0.7103, 0.6304], ["O", 0.9095, 0.2051, 0.5], ["La", 0.102, 0.9549, 0.8295], ["O", 0.2959, 0.1185, 0.8786], ["O", 0.4016, 0.4955, 0.7934], ["O", 0.663, 0.3416, 0.344], ["O", 0.8223, 0.5137, 0.6326], ["O", 0.8354, 0.5359, 0.2796], ["Ta", 0.2446, 0.9027, 0.3361], ["Ta", 0.2011, 0.1658, 0.5382], ["O", 0.2809, 0.3557, 0.5306], ["O", 0.4317, 0.6503, 0.6824], ["O", 0.4552, 0.4303, 0.4252], ["O", 0.0566, 0.1126, 0.8848], ["Ta", 0.2827, 0.9406, 0.7118], ["O", 0.24, 0.0205, 0.5156], ["O", 0.026, 0.1631, 0.2661], ["O", 0.8972, 0.8377, 0.7755], ["La", 0.4499, 0.2418, 0.2944], ["O", 0.9169, 0.8382, 0.3285], ["O", 0.9399, 0.3841, 0.2384], ["O", 0.7242, 0.6311, 0.3685], ["La", 0.0424, 0.1048, 0.6948], ["O", 0.0535, 0.5062, 0.4788], ["O", 0.8904, 0.2851, 0.3325], ["O", 0.822, 0.7324, 0.5929], ["La", 0.664, 0.0443, 0.6605], ["La", 0.4167, 0.7148, 0.7689], ["O", 0.3936, 0.0116, 0.2912], ["O", 0.1752, 0.5843, 0.6285], ["O", 0.3235, 0.1886, 0.5926], ["O", 0.2103, 0.6289, 0.8091], ["O", 0.7727, 0.0104, 0.5805], ["O", 0.434, 0.0873, 0.6857], ["O", 0.809, 0.8992, 0.4273], ["O", 0.0909, 0.7377, 0.3177], ["La", 0.7585, 0.1854, 0.7982], ["Ta", 0.8972, 0.3751, 0.5037], ["Ta", 0.7894, 0.3454, 0.2939], ["O", 0.5259, 0.4552, 0.2507], ["La", 0.6089, 0.3343, 0.6817], ["La", 0.8837, 0.7169, 0.6882], ["O", 0.4029, 0.7611, 0.2446], ["O", 0.6269, 0.9518, 0.7512], ["O", 0.3149, 0.7974, 0.6998], ["Ta", 0.3395, 0.087, 0.4487], ["O", 0.4291, 0.9809, 0.4625], ["O", 0.7095, 0.5443, 0.7344], ["O", 0.1711, 0.4895, 0.3182], ["O", 0.9087, 0.1862, 0.6529], ["O", 0.2116, 0.4232, 0.2236], ["O", 0.4508, 0.8946, 0.6084], ["O", 0.207, 0.9287, 0.4051], ["O", 0.317, 0.3448, 0.3243], ["O", 0.4936, 0.2271, 0.4844], ["O", 0.7869, 0.299, 0.4438], ["O", 0.5442, 0.7233, 0.4016], ["O", 0.9412, 0.3455, 0.5766], ["O", 0.4112, 0.3462, 0.6939], ["O", 0.9192, 0.5742, 0.3919], ["La", 0.5688, 0.9548, 0.2904], ["O", 0.5732, 0.383, 0.8826], ["O", 0.2276, 0.18, 0.4571], ["H", 0.3269, 0.757, 0.2267], ["H", 0.8581, 0.0827, 0.2403], ["H", 0.6143, 0.5036, 0.2349], ["H", 0.7752, 0.1409, 0.2149], ["H", 0.8939, 0.2587, 0.9164], ["H", 0.1485, 0.1682, 0.8972], ["H", 0.0163, 0.1699, 0.8805], ["H", 0.9499, 0.3461, 0.8652]]}, "definitions": "The barrier for holes is the channel's valence edge less the insulator's, and that for electrons is the insulator's conduction edge less the channel's. By our own rule, the glass's valence edge passes over one filled level for every 20 anions, which in oxides usually puts it 0.2 to 0.7 eV under the highest, and with nitrogen can put it further. Its conduction edge passes over up to as many empty levels that are spread over fewer than ten atoms.", "run_times": ["r²SCAN and HSE06 on the channel in our DFT code, 2 runs (3 to 12 atoms): 10 to 58 s each on 16 vCPUs (AMD EPYC).", "melt, quench and vibrations of the glass with PET-MAD, 6 runs (96 atoms): 707 to 2,110 s each on 4 vCPUs (AMD EPYC, Intel Xeon).", "r²SCAN relaxation of the glass in our DFT code, 6 runs (96 atoms): 249 to 568 s each on 16 vCPUs (AMD EPYC).", "levels of the glass in our DFT code, once with HSE06 and twice with dielectric-dependent PBE0, 6 runs (96 atoms): 239 to 573 s each on 16 vCPUs (AMD EPYC, Intel Xeon).", "melt and quench of the film with PET-MAD, 16 runs (126 atoms): 955 to 2,095 s each on 4 vCPUs (AMD EPYC, Intel Xeon).", "relaxation of the sheet on the film with PET-MAD and D3, 16 runs (162 atoms): 455 to 770 s each on 4 vCPUs (AMD EPYC).", "r²SCAN+rVV10 relaxation of the stack in our DFT code, 15 runs (162 atoms): 79 to 463 s each on 16 vCPUs (AMD EPYC, Intel Xeon).", "r²SCAN+rVV10 relaxation of the stack in our DFT code, with no result as it stopped with an error, 2 runs: 568 to 605 s each on 16 vCPUs (AMD EPYC)."]}